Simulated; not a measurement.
{"formula": "SrCaZn2Bi4", "space_group": "I4mm", "property": "relaxed structure and formation energy", "method": {"name": "r²SCAN+rVV10", "program": "our DFT code"}, "notes": ["A learned potential took the relaxation's first steps, and DFT finished it. No distortion of lower symmetry was looked for, except any that an order of spins or orbitals brings, so the crystal may be unstable against one.", "The hull is built from a list of measured and predicted phases of these elements, in the same method. Most of those were relaxed by a learned potential and then loosely by DFT, which in a few left the potential's cell as it was.", "Without spin–orbit coupling, which lowers free atoms of Tl, Pb, Bi and Po, the cohesive energy is too high.", "The states at the Fermi level are averaged over about 0.1 eV.", "A label such as Bi1 counts that element's sites, in the structure's order.", "Our list of phases has no other structure of this formula, so none was compared."], "values": {"formation_energy_eV_per_atom": -0.5, "energy_above_hull_meV_per_atom": 33, "cohesive_energy_eV_per_atom": 2.71, "band_gap_eV": 0.0, "states_at_fermi_level_per_eV_per_atom": 0.17, "unenhanced_sommerfeld_coefficient_mJ_per_K2_per_mol_of_atoms": 0.39, "density_g_per_cm3": 8.05, "volume_Å3_per_atom": 28.2, "magnetic_order": "none", "formation_energy_with_spin_orbit_eV_per_atom": -0.484, "band_gap_with_spin_orbit_eV": 0.0, "states_at_fermi_level_with_spin_orbit_per_eV_per_atom": null, "dimensions_of_bonding": 3, "is_polar": true, "nearest_neighbours_Å": {"Zn–Bi": 2.85, "Bi–Bi": 3.18, "Ca–Bi": 3.36, "Sr–Bi": 3.42}, "neighbours": {"Sr": "8 Bi (4 at 3.42 and 4 at 3.54 Å) and 4 Zn at 3.75 Å", "Ca": "8 Bi (4 at 3.36 and 4 at 3.40 Å) and 4 Zn at 3.63 Å [distorted cuboctahedron]", "Zn": "4 Bi (2 at 2.85 and 2 at 2.86 Å), 4 Zn at 3.18 Å, 2 Ca at 3.63 Å and 2 Sr at 3.75 Å", "Bi1": "4 Zn at 2.85 Å and 4 Sr at 3.42 Å", "Bi2": "4 Zn at 2.86 Å and 4 Ca at 3.36 Å", "Bi3": "4 Bi at 3.18 Å, 2 Ca at 3.40 Å and 2 Sr at 3.54 Å"}, "lowest_mixture_of_other_formulas": [{"formula": "SrBi2", "space_group": "P2_1/m", "share_of_atoms": 0.329, "formation_energy_eV_per_atom": -0.726, "structure_is_by_analogy": true}, {"formula": "Ca9Zn4Bi9", "space_group": "Pbam", "share_of_atoms": 0.306, "formation_energy_eV_per_atom": -0.812, "structure_is_from": "the Materials Project"}, {"formula": "Sr4Zn51", "space_group": "R-3", "share_of_atoms": 0.21, "formation_energy_eV_per_atom": -0.218, "structure_is_from": "the Materials Project"}, {"formula": "Bi", "share_of_atoms": 0.155}], "energy_above_that_mixture_meV_per_atom": 33}, "structure": {"cell": {"a": 4.503, "c": 22.249}, "sites": [["Sr", "2a", 0, 0, 0], ["Ca", "2a", 0, 0, 0.2373], ["Zn", "4b", 0, 0.5, 0.3651], ["Bi", "2a", 0, 0, 0.4435], ["Bi", "2a", 0, 0, 0.7859], ["Bi", "4b", 0, 0.5, 0.1226]], "relaxed_in": "r²SCAN+rVV10", "before_relaxation": {"source": "a calculated one from the Open Quantum Materials Database", "space_group": "I4mm", "cell": {"a": 4.614, "c": 21.812}, "sites": [["Sr", "2a", 0, 0, 0], ["Ca", "2a", 0, 0, 0.2464], ["Zn", "4b", 0, 0.5, 0.3687], ["Bi", "2a", 0, 0, 0.4505], ["Bi", "2a", 0, 0, 0.786], ["Bi", "4b", 0, 0.5, 0.1269]]}}, "notes_on_the_results": {"notes": ["The values with spin–orbit coupling rest on a further run, with no atom moved. All the others leave it out. In our tests on six compounds, our DFT code and VASP differed by 0.01 eV per atom on average in the coupling's effect on the formation energy. Its states at the Fermi level have no value with spin–orbit coupling, since the further runs, on their own k-points, don't agree well enough with the ground state.", "The formation energy is relative to fcc Sr (ferromagnetic in r²SCAN+rVV10, unlike the real metal; the moments lower that metal by about 8 meV per Sr atom), fcc Ca, hcp Zn and rhombohedral Bi.", "No moments survive from a start with parallel spins.", "It has no gap, as the valence and conduction bands overlap, by at least 0.36 eV.", "With spin–orbit coupling it has no gap, as the valence and conduction bands overlap by at least 0.08 eV. Without it there is none, as they overlap by at least 0.36 eV. The two overlaps come from different k-points, so a change in them needn't all be the coupling's."], "on_the_method": {"known_error": "On compounds with a large volume per atom in our tests, it missed measured formation enthalpies by 0.06 eV per atom and volumes by 1.7% on average. Its competing phases and elements may have used any of our builds. Put on one zero, their energies agreed within 0.13 meV per atom in nine of ten, but about one magnetic run in fifty ended in another state."}}, "run_times": {"relaxation_and_ground_state": ["The learned potential PET-MAD, first guess at the structure, which DFT may not use (8 atoms): 13 s on 4 vCPUs (AMD EPYC).", "Our DFT code, r²SCAN+rVV10 single point, 4 runs (8 atoms): from 11 s (144 k-points, light settings) to 23 s (512 k-points) on 4 vCPUs (AMD EPYC), summing to 68 s.", "Our DFT code, r²SCAN+rVV10 relaxation (8 atoms, 243 k-points, 5 steps): 11 s on 16 vCPUs (AMD EPYC).", "Our DFT code, r²SCAN+rVV10 single point with band energies, 3 runs (8 atoms, 243 k-points): from 12 s (bands at 93 k-points) to 19 s (bands at 314 k-points) on 16 vCPUs (AMD EPYC), summing to 48 s.", "Our DFT code, r²SCAN+rVV10 single point with band energies (8 atoms, 243 k-points, bands at 45 k-points): 27 s on 4 vCPUs (AMD EPYC).", "Our DFT code, r²SCAN+rVV10 single point with density of states (8 atoms, 147 k-points, 1,176-point k-mesh for the density of states): 16 s on 16 vCPUs (AMD EPYC).", "Our DFT code, r²SCAN+rVV10+SOC single point with density of states (8 atoms, 147 k-points, 1,176-point k-mesh for the density of states): 83 s on 16 vCPUs (AMD EPYC).", "Our DFT code, r²SCAN+rVV10+SOC single point with band energies (8 atoms, 147 k-points, bands at 11 k-points): 10 s on 16 vCPUs (AMD EPYC).", "Together these used 52 vCPU-minutes."]}}